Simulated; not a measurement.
{"formula": "MgPd3Ag2", "space_group": "Cmmm", "property": "orbital make-up of the electronic states", "method": {"name": "r²SCAN, with Löwdin's projections of the states", "program": "our DFT code", "known_error": "In our tests on 61 crystals, our DFT code and VASP agreed within 0.05 eV on a centre and 1 point on a share nine times in ten, but another choice of orbitals often changes a share by 10 to 60% of itself, and typically moves a centre by 0.1 eV, or by 0.3 for an early metal's d and 0.7 for a metal's p."}, "notes": ["Our DFT code projects the states on free atoms' orbitals, made orthogonal by Löwdin's method, and our own script averages over energy, so counts and shares are approximate.", "A shell's centre is the mean energy of the middle 80% of its filled states, over all its element's atoms, and its marks are the means around their 10% and 90% points. Its count includes its share of the bonds, so a formally empty shell has one too.", "Energies are from the Fermi level, and states are counted down to −12 eV. A shell may have gaps between its marks, so its centre is a mean and needn't be a level. Weight in a distant band can pull a mark far out, and the centre too.", "Densities of states are of both spins, and are converged to about 5%, except beside narrow peaks and in dips. Those at the Fermi level are averaged over about 0.1 eV, so beside a steep edge they take in its tail."], "caution": "Some of these results are doubtful; see the notes after them.", "values": {"filled_shells": {"Pd 4d": {"electrons_per_atom": 9.6, "centre_eV": -2.33, "lower_mark_eV": -4.5, "upper_mark_eV": -1.1}, "Ag 4d": {"electrons_per_atom": 9.8, "centre_eV": -4.3, "lower_mark_eV": -5.3, "upper_mark_eV": -2.0}}, "states_at_the_fermi_level_per_eV_per_atom": 0.2, "mean_states_per_eV_per_atom_in_ranges_from_the_fermi_level": {"−1.5 to 0 eV": 0.97, "−0.3 to 0 eV": 0.21, "0 to 0.3 eV": 0.18, "0 to 1.5 eV": 0.26}, "shares_at_the_fermi_level_percent": {"Pd 4d": 30, "Ag 4d": 8, "the rest": 62}, "states_at_the_fermi_level_per_eV_per_atom_of_its_element": {"Pd 4d": 0.12, "Ag 4d": 0.047}}, "structure": {"cell": {"a": 4.455, "b": 13.378, "c": 6.398}, "sites": [["Mg", "4i", 0, 0.1626, 0], ["Pd", "4k", 0, 0, 0.2461], ["Pd", "8n", 0, 0.3296, 0.2376], ["Ag", "2b", 0.5, 0, 0], ["Ag", "2c", 0.5, 0, 0.5], ["Ag", "4j", 0, 0.1667, 0.5]], "relaxed_in": "r²SCAN", "starting_structure": "a calculated one from the Alexandria database"}, "ground_state": {"method": "r²SCAN", "program": "our DFT code", "energy_above_hull_meV_per_atom": 16, "magnetic_order": "none"}, "notes_on_the_results": {"notes": ["Within 1.5 eV of the Fermi level the density of states, per eV and atom and averaged over about 0.1 eV, is highest (2.11) at −1.10 eV. Within 1.5 eV of the Fermi level it is lowest (0.17) at +0.30 eV.", "The rest of the states lies in shells that aren't named, such as most elements' outer s, or in no orbital, as between the atoms. At the Fermi level it is so large that the named shells are a poor description. Most metals' empty p shells aren't projected on, so their neighbours' counts and shares take in part of that weight."]}, "run_times": {"this_property": ["Our DFT code, r²SCAN single point with density of states (12 atoms, 486 k-points, 2,816-point k-mesh for the density of states): 47 s on 16 vCPUs (AMD EPYC)."]}}